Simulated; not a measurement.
{"formula": "Rb2Pt(IO3)6", "space_group": "R-3", "property": "elastic stiffness", "method": {"name": "r²SCAN, from the stresses under strains of about 1% with the atoms relaxed, at 0 K", "program": "dft", "known_error": "In our tests of r²SCAN on semiconductors and insulators without moments, the bulk modulus was typically 6% from the measured one (167 crystals), and the shear modulus 4%, mostly too high (57)."}, "notes": ["The constants are the independent ones, in Voigt's notation, with x along a and y in the plane of a and b.", "The first three moduli are a polycrystal's, as Hill's means of Reuss's and Voigt's bounds, and they give the sound speeds and the Debye temperature. The hydrostatic bulk modulus is a single crystal's, in the limit of zero pressure. The minimum conductivity is Cahill's estimate of what vibrations alone would carry in the same solid fully disordered, at high temperature, and isn't the crystal's.", "An elastically stable crystal can still have unstable vibrations.", "The values leave out spin–orbit coupling.", "The remaining notes are on the crystal's structure and ground state.", "In our tests on compounds of Rh, Ir, Pd, Pt or Au with oxygen or a halogen, the gap in r²SCAN was typically 30 to 50% narrower than HSE06's, which may itself be too wide.", "With spin–orbit coupling a gap in r²SCAN is usually too narrow, so it needn't be nearer the real one than the gap without."], "values": {"bulk_modulus_GPa": 28.3, "shear_modulus_GPa": 21.2, "young_modulus_GPa": 50.9, "poisson_ratio": 0.2, "elastically_stable": true, "elastic_constants_GPa": {"C11": 62.3, "C12": 20.8, "C13": 10.7, "C33": 49.4, "C44": 21.7, "C14": -1.9, "C15": 3.4}, "density_g_per_cm3": 5.42, "hydrostatic_bulk_modulus_GPa": 27.8, "bulk_modulus_bounds_GPa": [27.8, 28.7], "shear_modulus_bounds_GPa": [20.8, 21.6], "universal_anisotropy_index": 0.22, "bulk_over_shear_modulus": 1.33, "young_moduli_along_x_y_z_GPa": [53.1, 53.1, 46.6], "linear_compressibilities_along_x_y_z_per_TPa": [9.98, 9.98, 15.9], "longitudinal_sound_speed_km_per_s": 3.23, "transverse_sound_speed_km_per_s": 1.98, "mean_sound_speed_km_per_s": 2.18, "debye_temperature_K": 258, "minimum_lattice_thermal_conductivity_W_per_m_K": 0.63}, "structure": {"cell": {"a": 11.43, "c": 11.498}, "sites": [["Rb", "6c", 0, 0, 0.3326], ["Pt", "3a", 0, 0, 0], ["I", "18f", 0.0226, 0.4125, 0.7744], ["O", "18f", 0.0467, 0.5711, 0.3617], ["O", "18f", 0.0624, 0.5361, 0.1234], ["O", "18f", 0.0757, 0.9162, 0.1072]], "relaxed_in": "r²SCAN", "starting_structure": "a calculated one from the Materials Cloud three-dimensional crystals database, as copied in the data set Massive Atomic Diversity"}, "ground_state": {"method": "r²SCAN", "program": "dft", "energy_above_hull_meV_per_atom": 0, "magnetic_order": "none"}, "run_times": {"this_property": ["r²SCAN relaxation in a fixed cell for the elastic constants, 5 runs (27 atoms, 54 k-points): from 18 s (4 steps) to 51 s (6 steps) on 16 vCPUs (AMD EPYC), summing to 3.2 min."]}}